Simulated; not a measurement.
{"formula": "MoC", "space_group": "P-6m2", "property": "vacancy", "of": {"defect": "C vacancy", "charge": 0}, "method": {"name": "r²SCAN supercell, relaxed in a fixed cell", "program": "dft", "known_error": "In 25 pure metals the vacancy's energy was 0.3 eV from the measured one on average and up to 1.1 eV off; no alloy or metallic compound was checked, and of magnetic compounds only two oxides, whose O vacancies were 0.3 and 0.9 eV too high."}, "notes": ["It is in a supercell of 64 atoms that repeats every 9.5 Å.", "In the compound the chemical potential of C is at most its element's, and wherever it is lower, the vacancy costs less by as much."], "values": {"formation_energy_with_its_atom_put_in_its_element_eV": 2.01, "the_same_with_no_atom_moved_eV": 2.15, "element_as": "graphite (space group P6_3/mmc)", "change_of_net_moment_muB": 0.0}, "structure": {"cell": {"a": 2.911, "c": 2.817}, "sites": [["Mo", "1a", 0, 0, 0], ["C", "1d", "1/3", "2/3", 0.5]], "relaxed_in": "r²SCAN", "starting_structure": "a calculated one from the Materials Project"}, "ground_state": {"method": "r²SCAN", "program": "dft", "energy_above_hull_meV_per_atom": 0, "magnetic_order": "none"}, "notes_on_the_results": {"notes": ["Relaxing moves the nearest atoms: 6 Mo by 0.02 Å outwards on average.", "A learned potential (PET-OMat) gave DFT its first guess, and found no other low minimum by pushing the atoms around this vacancy."]}, "run_times": {"this_property": ["The learned potential PET-OMat, relaxations of a supercell with a vacancy (63 atoms, 1 defect position): 24 s on 16 vCPUs (AMD EPYC).", "r²SCAN relaxation in a fixed cell, 2 runs (3×3×3 k-mesh, 4 steps): 63 s (63 atoms) and 1.9 min (64 atoms) on 16 vCPUs (AMD EPYC).", "r²SCAN single point, 4 runs (63 atoms): from 36 s (3×3×3 k-mesh) to 2.9 min (6×6×6 k-mesh) on 16 vCPUs (AMD EPYC), summing to 7.1 min.", "r²SCAN single point, 2 runs (2 atoms): 2 s (864 k-points) and 7 s (6,912 k-points) on 4 vCPUs (AMD EPYC).", "Together these used 2.8 vCPU-hours.", "Its runs, timed or not, include those on the perfect crystal, but not any shared ones behind its element's energy."]}}